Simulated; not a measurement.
{"formula": "Ca6Bi2AsP", "space_group": "P2_1/c", "property": "point defect", "of": {"defect": "La on Ca's site", "site": ["Ca", "4e", 0.2504, 0.6944, 0.054]}, "method": {"name": "r²SCAN+rVV10 supercell at one k-point, searched from several starting structures in PBEsol, corrected for its size, and set against HSE06's band edges", "program": "VASP 6.6.1, with our DFT code for the band edges and the permittivity, and pydefect 0.10.1 for the correction"}, "notes": ["Charges from +1 to −3 were calculated, in a supercell of 60 atoms whose images lie 10.9 Å apart. There, at one mean-value k-point, away from Γ, VASP relaxed 21 defect structures with PBEsol, and then, with r²SCAN+rVV10, the best at each charge that the defect held. A relaxation stops, often at its first step in the second functional, once it is predicted to gain under 4 meV more in the first or 8 meV in the second, and that gain is counted. One that runs out of steps may have up to 50 meV left. The size correction (after Kumagai and Oba) uses a static permittivity of 17 to 25 by axis. Of three sites it is on the one that is lowest at a charge of +1, by 0.01 and 0.06 eV in PBEsol. Its other charges were started only there, and on another site its levels may differ.", "Where La has a partly filled d or f shell, its levels are less sure, since r²SCAN misplaces such a shell.", "The remaining notes are on the crystal's structure and ground state.", "Without spin–orbit coupling, the gap in r²SCAN+rVV10 of a compound of Pb, Bi or Po can be far wider than the real one, as it is in PbTe and Bi₂Te₃.", "With spin–orbit coupling a gap in r²SCAN+rVV10 is usually too narrow, so it needn't be nearer the real one than the gap without."], "caution": "Some of these results are doubtful; see the notes after them.", "values": {"host_band_gap_eV": 1.37, "stable_charges": [1, 0], "further_charges_may_be_stable": true, "transition_levels": [{"charges": "+1/0", "above_valence_band_eV": null, "below_conduction_band_eV": null}], "formation_energy_with_fermi_level_at_valence_band_top_eV": {"+1": -0.15, "0": null, "-1": 2.9, "-2": 4.72}, "formation_energy_with_fermi_level_in_mid_gap_eV": 0.53, "growth_for_these_energies": {"favours_the_defect": "most", "chemical_potentials_from_elements_at_0_K_eV": {"La": -1.98, "Ca": -1.18}, "in_equilibrium_with": ["the phases into which the crystal would decompose, in its place", "solid Ca₃Bi₂ from our own calculations", "solid Ca₃BiAs from Alexandria", "solid Ca₅Bi₂As (structure by analogy)", "solid Ca₃LaAs₃ from Alexandria"]}, "unpaired_electrons": {"+1": 0, "0": 1}}, "structure": {"cell": {"a": 7.514, "b": 7.875, "c": 13.065, "beta": 125.12}, "sites": [["Ca", "4e", 0.1447, 0.0444, 0.2525], ["Ca", "4e", 0.2504, 0.6944, 0.054], ["Ca", "4e", 0.3635, 0.1993, 0.0547], ["Bi", "4e", 0.2678, 0.0653, 0.7499], ["As", "2a", 0, 0, 0], ["P", "2d", 0.5, 0, 0.5]], "relaxed_in": "r²SCAN+rVV10", "starting_structure": "a calculated one from the Alexandria database"}, "ground_state": {"method": "r²SCAN+rVV10", "program": "our DFT code", "energy_above_hull_meV_per_atom": 6, "magnetic_order": "none"}, "notes_on_the_results": {"notes": ["Aligned by the mean electrostatic potential, HSE06's valence-band top lies 0.14 eV below r²SCAN+rVV10's, and its conduction-band bottom 0.06 eV below r²SCAN+rVV10's, whose gap is 1.28 eV with the supercell's settings. These values leave out spin–orbit coupling, which narrows the ground state's gap by 0.28 eV. Unless it is said below, a deep level stays put while those edges move, so its depth changes by that edge's shift.", "It isn't known whether the defect can turn negative.", "At a charge of +1, it has 1 P at 2.83 Å, 1 As at 2.92 Å and 3 Bi at 3.22 to 3.59 Å, where Ca had 1 P at 2.81 Å, 1 As at 2.88 Å and 3 Bi at 3.22 to 3.76 Å. At a charge of 0 the defect has the localised electron. 33% of its orbital is on one La, with 7% on one Ca, 4.3 Å away. The La's bond to P, of 2.83 Å, lengthens by 0.02 Å, its bond to As, of 2.92 Å, lengthens by 0.03 Å, and its 3 bonds to Bi, of 3.22 to 3.59 Å, change by between −0.03 and +0.07 Å. Farther out, two Ca at 4.41 to 6.02 Å move most, by 0.09 Å.", "These energies put the crystal 6 meV per atom above its competing phases of other formulas, which is within the functional's error, so it is taken as level with them, which narrows the chemical potentials' range or fixes them.", "These further numbers aren't settled. The distortion that traps the electron costs 0.17 eV, so that its light would peak at 1.11 eV.", "At a charge of 0 the electron settles on La, whose empty 4f levels r²SCAN puts too low, so that charge's energy and levels aren't settled.", "These numbers aren't settled, and are only for information. With the Fermi level at the valence-band top, the formation energy came out at 1.12 eV at a charge of 0. A localised carrier's energy is from an orbital of the distorted cell without it, and moves with its band edge from r²SCAN to HSE06. Counted from the valence-band top, the runs put the level (+1/0) at 1.28 eV.", "With the Fermi level at the valence-band top, the formation energy is 6.61 eV at a charge of −3. By these runs that charge is never stable, and in a larger cell the defect may not keep it.", "With the Fermi level less than 0.15 eV above the valence-band top its energy is below zero, so it would form until it had pushed the Fermi level back.", "At a charge of −2, where it isn't stable, the last carriers may be the band's own, which only so small a cell holds near the defect. Only the nearest neighbours are listed, so longer bonds may be left out."], "on_the_method": {"known_error": "Twenty donors' levels were 0.15 eV from measured ones on average, but the seven deeper than 0.1 eV were 0.4 off and the worst 1.4; formation energies were 0.5 eV off for Schottky and Frenkel pairs, nearly all in halides, and a like calculation of neutral oxygen vacancies was 0.8 eV off."}}, "run_times": {"this_property": ["Our DFT code, r²SCAN single point (20 atoms, 18 k-points): 19 s on 4 vCPUs (AMD EPYC).", "Our DFT code, r²SCAN single point (20 atoms, 72 k-points): 20 s on 16 vCPUs (AMD EPYC).", "Our DFT code, r²SCAN single point with band energies (20 atoms, 18 k-points, bands at 53 k-points): 23 s on 16 vCPUs (AMD EPYC).", "Our DFT code, r²SCAN single point with band energies (20 atoms, 18 k-points, bands at 5 k-points): 26 s on 4 vCPUs (AMD EPYC).", "Our DFT code, HSE06 single point (20 atoms, 24 k-points): 3.4 min on 32 vCPUs (Intel Xeon).", "Our DFT code, r²SCAN single point with band energies (20 atoms, 36 k-points, bands at 4 k-points): 7 s on 16 vCPUs (AMD EPYC).", "Our DFT code, r²SCAN DFPT Γ-point phonons, permittivity and Born charges with their ground state (20 atoms, 36 k-points, further k-points of its own for the field's response): 4.8 min on 16 vCPUs (Intel Xeon).", "pydefect, finite-size charge corrections, 31 runs: 1 to 3 s each on 4 vCPUs, summing to 65 s.", "Its runs, timed or not, include those on the perfect crystal, and any on an element, but not those behind its hull of competing phases."]}}